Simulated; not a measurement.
{"material": "amorphous DyTaO₄ on 4H-SiC", "family": "amorphous insulators on GaN and silicon carbide", "design": {"channel": "4H-SiC", "host": "Dy", "guest": "Ta", "share": 0.5, "nitrogen": 0}, "what": "one cell of amorphous DyTaO₄", "formula": "Dy16Ta16O64", "method": "Quenched from the melt with the learned potential PET-MAD, which also gave the vibrations, and relaxed with its cell in r²SCAN (our DFT code). The gap with vibrations is from one snapshot, so its difference from the gap at rest is noisy. A gap is at Γ. It passes over one filled level for every 20 anions, and up to as many empty ones that are spread over fewer than ten atoms. The optical permittivity is from r²SCAN in VASP.", "check_against_measurements": {"summary": "Barriers for holes were compared with 18 photoemission values from three groups, mostly of simple oxides on GaN. A change of insulator within one group's values was 0.63 eV off, against 1.03 eV for predicting no change, but among the metal oxides alone it was hardly better than predicting no change. Barriers for electrons failed the same check (1.6 eV off, no better than no change), and oxynitrides, the interface's own dipole and the other properties are unchecked.", "properties": {"barrier for holes": {"bar": "missed, with an error in a change of 0.63 eV, where 0.5 was allowed and predicting no change gives 1.03", "least_change_taken_as_resolved": "0.65 eV"}}, "failed": {"barrier for electrons": "an error in a change of 1.63 eV, against a bar of 0.50 and 1.60 for predicting no change"}}, "known_limit": "Against 12 measured cases on GaN and SiC, ten of this method's conduction edges were within about 0.8 eV, as often high as low. MgO's was about 3 eV too low, and that of an oxide of Al and Ti 1.5 eV too high. So a change in the barrier for electrons between insulators was no better than predicting none. Where our DFT code holds a lanthanide's 4f shell in the core, it uses pslibrary's PAW files with an added f projector. That projector was set by agreement with VASP, so a repeat in VASP isn't wholly independent.", "caveats": ["The learned potential treated Dy as Y. DFT has Dy with its 4f shell in the core, so the edges leave out any 4f levels.", "By our own rule, a cell is partly crystallised if its cations' strongest Bragg peak is over half a perfect crystal's. Glassy ones have 0.15 to 0.4 of it, and some lie between.", "The hybrid's gaps of these glasses can miss those of real films by about 2 eV either way. Silica's is 9.9 eV against a measured 8.9 (Afanas'ev and Stesmans, 2000), and MgO's barriers on GaN are 2.3 eV for holes and 0.1 for electrons, against a measured 1.2 and 2.8 (Supardan and colleagues, 2019)."], "quench_ps": 13.8, "partly_crystallised": false, "density_g_cm3": 7.88, "optical_permittivity_zz": 3.866, "gap_ev": {"r2scan": 4.117, "hse06": 5.188, "dielectric_dependent_pbe0": 6.037, "dielectric_dependent_pbe0_with_vibrations": 5.744}, "cations": {"Dy": {"anions_around": 6.812, "median_bond_angstrom": 2.305}, "Ta": {"anions_around": 5.5, "median_bond_angstrom": 1.936}}, "largest_force_left_ev_angstrom": 0.043, "structure_from_learned_potential": {"lattice_angstrom": [[11.103, 0.0, 0.0], [0.0, 11.103, 0.0], [0.0, 0.0, 11.103]], "sites_fractional": [["Dy", 0.5771, 0.0962, 0.6381], ["O", 0.4766, 0.9897, 0.3076], ["Dy", 0.656, 0.9447, 0.3698], ["O", 0.8485, 0.4526, 0.8795], ["O", 0.4616, 0.1794, 0.7818], ["O", 0.9221, 0.1677, 0.9068], ["Dy", 0.4644, 0.7799, 0.6167], ["Dy", 0.7573, 0.5032, 0.0421], ["Ta", 0.7718, 0.0748, 0.9044], ["Dy", 0.119, 0.8898, 0.6589], ["Ta", 0.3427, 0.3369, 0.1591], ["Ta", 0.9025, 0.676, 0.4592], ["Ta", 0.3322, 0.0577, 0.798], ["O", 0.4804, 0.765, 0.3945], ["O", 0.1345, 0.5201, 0.4023], ["O", 0.2625, 0.7634, 0.6142], ["O", 0.8494, 0.3848, 0.1865], ["O", 0.2593, 0.2154, 0.3011], ["Dy", 0.0045, 0.3724, 0.3138], ["O", 0.7233, 0.0077, 0.7607], ["O", 0.3606, 0.8595, 0.1589], ["O", 0.5431, 0.8619, 0.9719], ["O", 0.3126, 0.4411, 0.826], ["O", 0.8418, 0.6995, 0.0794], ["O", 0.8242, 0.419, 0.6507], ["O", 0.6364, 0.1135, 0.9903], ["Dy", 0.1079, 0.1791, 0.9817], ["O", 0.6302, 0.3906, 0.3437], ["O", 0.1628, 0.0324, 0.1126], ["Ta", 0.3569, 0.8678, 0.3222], ["O", 0.2589, 0.2983, 0.5786], ["O", 0.3623, 0.0258, 0.9602], ["O", 0.9934, 0.7132, 0.2907], ["O", 0.0788, 0.4944, 0.1716], ["O", 0.9718, 0.0128, 0.3053], ["Dy", 0.46, 0.5986, 0.9146], ["O", 0.0502, 0.7171, 0.5327], ["O", 0.8184, 0.6884, 0.6055], ["O", 0.2223, 0.2006, 0.814], ["O", 0.6925, 0.1214, 0.246], ["Ta", 0.278, 0.1557, 0.4814], ["O", 0.2377, 0.9909, 0.3728], ["O", 0.0354, 0.2205, 0.1784], ["O", 0.2483, 0.7227, 0.3644], ["Dy", 0.8036, 0.887, 0.6276], ["O", 0.9516, 0.8481, 0.7725], ["O", 0.374, 0.5735, 0.53], ["Dy", 0.5375, 0.2947, 0.932], ["O", 0.7579, 0.7218, 0.8735], ["O", 0.0302, 0.8437, 0.0345], ["Ta", 0.2118, 0.6164, 0.5361], ["O", 0.7635, 0.0605, 0.498], ["O", 0.2072, 0.3302, 0.0554], ["O", 0.8133, 0.8101, 0.3977], ["O", 0.188, 0.9539, 0.8307], ["O", 0.5386, 0.6685, 0.7484], ["O", 0.2875, 0.684, 0.9079], ["Dy", 0.707, 0.5726, 0.7375], ["O", 0.3654, 0.4543, 0.2806], ["O", 0.0712, 0.1925, 0.4254], ["O", 0.2094, 0.6797, 0.1199], ["O", 0.4372, 0.1357, 0.4971], ["Ta", 0.2071, 0.3593, 0.7318], ["O", 0.6337, 0.5297, 0.5339], ["Ta", 0.7288, 0.3916, 0.5033], ["Ta", 0.7171, 0.2864, 0.2377], ["Ta", 0.88, 0.3183, 0.7852], ["O", 0.6424, 0.2742, 0.5718], ["Dy", 0.2338, 0.8512, 0.9999], ["O", 0.0569, 0.3556, 0.8217], ["O", 0.8137, 0.9293, 0.9886], ["Dy", 0.4952, 0.5536, 0.3832], ["O", 0.4127, 0.4387, 0.0406], ["Dy", 0.1744, 0.534, 0.9786], ["Dy", 0.8983, 0.8611, 0.1948], ["O", 0.4309, 0.954, 0.7084], ["O", 0.686, 0.8708, 0.1801], ["Ta", 0.1151, 0.0974, 0.2604], ["O", 0.6018, 0.6368, 0.0683], ["O", 0.6118, 0.4686, 0.8806], ["O", 0.649, 0.3408, 0.0947], ["O", 0.6141, 0.8993, 0.5617], ["O", 0.8377, 0.2743, 0.4005], ["O", 0.4446, 0.211, 0.1162], ["Ta", 0.1356, 0.6289, 0.2588], ["O", 0.1524, 0.5093, 0.6518], ["O", 0.9737, 0.9772, 0.5588], ["O", 0.7293, 0.2412, 0.8182], ["Ta", 0.9225, 0.1261, 0.4983], ["Ta", 0.6751, 0.7843, 0.0291], ["Dy", 0.5023, 0.018, 0.1067], ["O", 0.2295, 0.0562, 0.6117], ["O", 0.9283, 0.21, 0.6421], ["O", 0.8708, 0.5148, 0.4176], ["O", 0.0226, 0.628, 0.8985], ["Ta", 0.9324, 0.7626, 0.9197]]}, "structure_after_r2scan": {"lattice_angstrom": [[11.419, -0.046, 0.019], [-0.046, 10.883, 0.204], [0.019, 0.204, 11.058]], "sites_fractional": [["Dy", 0.5713, 0.093, 0.6404], ["O", 0.4777, 0.9848, 0.3013], ["Dy", 0.6547, 0.9459, 0.3731], ["O", 0.8543, 0.4664, 0.8798], ["O", 0.4602, 0.1759, 0.7853], ["O", 0.9188, 0.1738, 0.9157], ["Dy", 0.4596, 0.7772, 0.6171], ["Dy", 0.7574, 0.5007, 0.0437], ["Ta", 0.7687, 0.0825, 0.9079], ["Dy", 0.1163, 0.8846, 0.6538], ["Ta", 0.3492, 0.3344, 0.1532], ["Ta", 0.9018, 0.6827, 0.4579], ["Ta", 0.329, 0.0529, 0.7946], ["O", 0.4727, 0.759, 0.401], ["O", 0.1336, 0.5134, 0.3885], ["O", 0.2605, 0.7605, 0.6025], ["O", 0.8464, 0.377, 0.1857], ["O", 0.2576, 0.2183, 0.3017], ["Dy", 0.9998, 0.3689, 0.3097], ["O", 0.7208, 0.0161, 0.7655], ["O", 0.3564, 0.8531, 0.1596], ["O", 0.5417, 0.8379, 0.9677], ["O", 0.3012, 0.442, 0.8159], ["O", 0.8423, 0.6971, 0.0781], ["O", 0.8248, 0.4238, 0.6546], ["O", 0.6336, 0.1084, 0.9937], ["Dy", 0.103, 0.1945, 0.9831], ["O", 0.6355, 0.3934, 0.3512], ["O", 0.1709, 0.0423, 0.1066], ["Ta", 0.3554, 0.8645, 0.3229], ["O", 0.2602, 0.2971, 0.5746], ["O", 0.363, 0.0061, 0.9541], ["O", 0.99, 0.7188, 0.2884], ["O", 0.0575, 0.5013, 0.1625], ["O", 0.9914, 0.9947, 0.2937], ["Dy", 0.4737, 0.619, 0.9286], ["O", 0.0495, 0.7162, 0.527], ["O", 0.822, 0.6938, 0.6063], ["O", 0.2194, 0.1948, 0.8138], ["O", 0.7046, 0.1168, 0.2586], ["Ta", 0.2835, 0.1579, 0.4778], ["O", 0.2427, 0.99, 0.3706], ["O", 0.0375, 0.2216, 0.177], ["O", 0.241, 0.7196, 0.3566], ["Dy", 0.8007, 0.8917, 0.6367], ["O", 0.9505, 0.8588, 0.7757], ["O", 0.3641, 0.5607, 0.5266], ["Dy", 0.5405, 0.2953, 0.9331], ["O", 0.761, 0.7272, 0.8724], ["O", 0.0279, 0.8476, 0.0377], ["Ta", 0.21, 0.6156, 0.5235], ["O", 0.7669, 0.0598, 0.5053], ["O", 0.2092, 0.341, 0.0615], ["O", 0.8096, 0.8147, 0.3899], ["O", 0.1924, 0.9404, 0.8225], ["O", 0.5406, 0.6677, 0.7491], ["O", 0.2992, 0.6872, 0.9066], ["Dy", 0.7074, 0.5781, 0.7402], ["O", 0.3857, 0.4415, 0.2766], ["O", 0.0613, 0.1885, 0.4212], ["O", 0.2133, 0.6701, 0.1154], ["O", 0.4388, 0.1389, 0.494], ["Ta", 0.2014, 0.3577, 0.7256], ["O", 0.6339, 0.5339, 0.5387], ["Ta", 0.7302, 0.3971, 0.5096], ["Ta", 0.7162, 0.2859, 0.2462], ["Ta", 0.8844, 0.3277, 0.7941], ["O", 0.6469, 0.275, 0.5829], ["Dy", 0.2286, 0.8488, 1.0], ["O", 0.0588, 0.3565, 0.8297], ["O", 0.8133, 0.9313, 0.9929], ["Dy", 0.4952, 0.5484, 0.3904], ["O", 0.4165, 0.4385, 0.0298], ["Dy", 0.1833, 0.5358, 0.9675], ["Dy", 0.8913, 0.8661, 0.193], ["O", 0.4263, 0.9529, 0.7017], ["O", 0.679, 0.8729, 0.1778], ["Ta", 0.1202, 0.094, 0.2574], ["O", 0.6141, 0.6322, 0.0837], ["O", 0.6187, 0.4759, 0.8917], ["O", 0.6427, 0.3364, 0.1043], ["O", 0.6126, 0.8977, 0.5662], ["O", 0.8376, 0.2789, 0.4108], ["O", 0.4377, 0.2006, 0.1059], ["Ta", 0.1229, 0.6285, 0.2493], ["O", 0.1408, 0.503, 0.6379], ["O", 0.9701, 0.9777, 0.561], ["O", 0.7332, 0.2541, 0.8315], ["Ta", 0.9202, 0.1352, 0.5108], ["Ta", 0.6809, 0.7843, 0.0314], ["Dy", 0.4965, 0.0034, 0.0991], ["O", 0.2297, 0.0519, 0.6063], ["O", 0.9332, 0.215, 0.6542], ["O", 0.8675, 0.5206, 0.4185], ["O", 0.0357, 0.6415, 0.8952], ["Ta", 0.935, 0.7654, 0.9227]]}, "run_times": ["r²SCAN and HSE06 on the channel's crystal in our DFT code (8 atoms): 8 s on 16 vCPUs (Intel Xeon).", "melt, quench and vibrations of the glass with PET-MAD, 6 runs (96 atoms): 1,437 to 1,904 s each on 4 vCPUs (AMD EPYC).", "r²SCAN relaxation of the glass in our DFT code, 6 runs (96 atoms): 170 to 428 s each on 16 vCPUs (AMD EPYC, Intel Xeon).", "levels of the glass in our DFT code, once with HSE06 and twice with dielectric-dependent PBE0, 6 runs (96 atoms): 178 to 987 s each on 16 vCPUs (AMD EPYC, Intel Xeon).", "melt and quench of the insulator on the channel with PET-MAD, 10 runs (270 atoms): 681 to 1,952 s each on 16 vCPUs (AMD EPYC, Intel Xeon).", "r²SCAN relaxation of the stack in our DFT code, 10 runs (366 atoms): 243 to 495 s each on 16 vCPUs (AMD EPYC, Intel Xeon)."]}